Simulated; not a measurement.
{"formula": "Sr2AuZn2", "space_group": "Amm2", "property": "Mössbauer parameters", "of": {"nucleus": "197Au"}, "method": {"name": "r²SCAN", "program": "dft", "known_error": "Those of linear gold(I) were 11 to 38% too small, and those of square-planar gold(III) up to 1.9 mm/s off, most of all where the measured one is near zero."}, "notes": ["Spin–orbit coupling is left out, which can move the gradients at and beside Au. In our tests it moved some heavy elements' by next to nothing, and Bi's in Bi₂Se₃ by over half.", "The line was fitted to shifts from −1.47 to +2.45 mm/s, so one outside that range may be further off."], "structure": {"cell": {"a": 4.249, "b": 4.402, "c": 14.283}, "sites": [["Sr", "2a", 0, 0, 0], ["Sr", "2a", 0, 0, 0.2527], ["Au", "2b", 0.5, 0, 0.43], ["Zn", "2b", 0.5, 0, 0.6259], ["Zn", "2b", 0.5, 0, 0.8196]], "relaxed_in": "r²SCAN", "starting_structure": "a calculated one from the Alexandria database"}, "values": {"sites": {"Au": {"isomer_shift_mm_per_s": null, "quadrupole_splitting_mm_per_s": 2.96, "Vzz_1e21_V_per_m2": 26.5, "asymmetry": 0.57, "Vzz_axis": "along a"}}}, "ground_state": {"method": "r²SCAN", "program": "dft", "energy_above_hull_meV_per_atom": 69, "magnetic_order": "none"}, "notes_on_the_results": {"notes": ["The parameters are for atoms at rest. Velocities are for the γ ray of 77.3 keV. The splitting has the sign of eQVzz, for the ground level's tabulated quadrupole moment Q of +547 mb (Stone, IAEA, INDC(NDS)-0833, 2021).", "At Au the isomer shift comes out as +6.27 mm/s.", "By Löwdin's projections in the DFT code, Au's d orbitals hold 9.71 electrons, and dxy + dx²−y² − (dxz + dyz)/2 − dz² is 0.00, with z along the axis of Vzz. These counts move charge from anions to cations, so they compare only between sites with like neighbours, and to about 0.03 electron. A positive imbalance makes Vzz more positive, but uneven p orbitals, which aren't counted, often outweigh it.", "The isomer shift is against a source in Pt, from the density at the nucleus by a straight line that is fitted to the measured shifts of 12 sites. It misses those by nearly a fifth of their range, so the shift isn't given as a value.", "The remaining notes are on the crystal's structure and ground state.", "Another structure of this formula, one from Alexandria in space group C2/m, lies 42 meV per atom below the crystal."]}, "run_times": {"this_property": ["r²SCAN single point with electric field gradients (5 atoms, 2,940 k-points): 2.0 min on 4 vCPUs (Intel Xeon).", "r²SCAN single point with electric field gradients on a coarser k-mesh as a check (5 atoms, 1,536 k-points): 44 s on 4 vCPUs (Intel Xeon).", "r²SCAN single point (5 atoms, 672 k-points): 21 s on 4 vCPUs (AMD EPYC).", "Together these used 12 vCPU-minutes."]}}